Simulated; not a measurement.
{"formula": "Lu5Sn3", "space_group": "P6_3/mcm", "property": "relaxed structure and ground state", "method": {"name": "r²SCAN0", "program": "dft", "in_general": "The crystal is relaxed with density functional theory in a plane-wave PAW code, using r²SCAN0, a hybrid of r²SCAN with a quarter of exact exchange, with spin. DFT starts from a learned potential's guess (PET-MAD or PET-OMat) where that lies near the starting structure, and from the starting structure too where the guess goes far. A few collinear magnetic orders are tried wherever a moment survives, and the relaxation keeps the starting symmetry unless such an order lowers it. All this is at 0 K, for perfectly ordered crystals, without zero-point energy, spin–orbit coupling, a Hubbard U or long-range dispersion forces. Here r²SCAN relaxes each crystal first and searches its magnetic orders. r²SCAN0 then relaxes it again on a coarser k-mesh, and its energy is corrected to the usual mesh by the change that r²SCAN shows between the two. In HSE06, where we tested it, that leaves an error of about 2 meV per atom in an insulator, and up to 20 in a metal. Where both functionals give a crystal no moments and a gap of over 0.15 eV, and r²SCAN shows that the coarser mesh displaces its structure, that is corrected in the same way."}, "notes": ["r²SCAN0 began from r²SCAN's result, and ran on a coarser k-mesh. Its energy is corrected to the usual mesh by the change that r²SCAN shows between the two, which in a metal leaves it uncertain by 5 to 20 meV per atom."], "values": {"volume_Å3_per_atom": 26.33, "density_g_per_cm3": 9.7, "formation_energy_eV_per_atom": -0.801, "band_gap_eV": 0.0, "magnetic_order": "none"}, "structure": {"cell": {"a": 8.728, "c": 6.386}, "sites": [["Lu", "4d", "1/3", "2/3", 0], ["Lu", "6g", 0.2381, 0, 0.25], ["Sn", "6g", 0.6064, 0, 0.25]], "relaxed_in": "r²SCAN0", "starting_structure": "a calculated one from the Materials Project", "before_relaxation": {"space_group": "P6_3/mcm", "cell": {"a": 8.708, "c": 6.368}, "sites": [["Lu", "4d", "1/3", "2/3", 0], ["Lu", "6g", 0.2373, 0, 0.25], ["Sn", "6g", 0.6054, 0, 0.25]]}}, "notes_on_the_results": {"notes": ["Relaxed Lu₅Sn₃: space group P6_3/mcm, 16 atoms in the primitive cell, 26.33 Å³ per atom, 9.70 g/cm³", "Neighbours: Lu1 has 6 Sn at 3.12 Å and 8 Lu (2 at 3.19 and 6 at 3.76 Å). Lu2 has 5 Sn (2 at 3.00, 1 at 3.21 and 2 at 3.47 Å) and 10 Lu (2 at 3.60, 4 at 3.76 and 4 at 3.81 Å). Sn has 9 Lu at 3.00 to 3.47 Å. The shortest Sn–Sn distance is 3.69 Å.", "Formation energy: −0.801 eV per atom, from hcp Lu (space group P6_3/mmc, ferromagnetic in the lowest state that our search found in r²SCAN0, unlike the real metal) and grey Sn (space group Fd-3m).", "Magnetism: no moments. No lower state with moments came from a search in r²SCAN.", "r²SCAN had relaxed the crystal to 26.14 Å³ per atom.", "Band gap (r²SCAN0): none, so it is a metal."]}, "run_times": {"this_calculation": ["r²SCAN single point, 9 runs (16 atoms): from 9 s (36 k-points) to 43 s (96 k-points, spin-polarised, light settings) on 4 vCPUs (AMD EPYC), summing to 4.1 min.", "r²SCAN single point, 5 runs (spin-polarised, light settings): from 19 s to 57 s (both of those: 16 atoms, 96 k-points) on 16 vCPUs, summing to 3.0 min.", "r²SCAN relaxation (16 atoms, 150 k-points, 5 steps): 20 s on 16 vCPUs (AMD EPYC).", "r²SCAN0 relaxation (16 atoms, 36 k-points, 4 steps): 6.8 min on 32 vCPUs (Intel Xeon).", "Together these used 4.8 vCPU-hours."]}}